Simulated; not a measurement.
{"formula": "Rb3Sc2HfTe6", "space_group": "C2/m", "property": "Bader charges", "method": {"name": "r²SCAN+rVV10, with Bader's analysis of the density", "program": "our DFT code", "known_error": "In our tests on over 100 crystals, our DFT code's and VASP's mean charges of an element differed by 0.01 e in the median, and by about 0.3 e at most, in perchlorates, where our DFT code's match a calculation with all the electrons."}, "notes": ["A Bader charge is not an oxidation state: in a salt it's usually smaller, and in an alloy it also counts how the atoms share the space.", "Our own script averages the atoms' charges, and gives any maximum of the density on a bond between two like atoms of a non-metal or metalloid to those atoms.", "Electrons between the atoms, as in an electride, count as an atom's unless the density has a maximum there.", "The values leave out spin–orbit coupling."], "structure": {"cell": {"a": 7.359, "b": 12.747, "c": 8.797, "beta": 106.19}, "sites": [["Rb", "2a", 0, 0, 0], ["Rb", "4g", 0, 0.3315, 0], ["Sc", "4h", 0, 0.1664, 0.5], ["Hf", "2d", 0, 0.5, 0.5], ["Te", "4i", 0.2355, 0, 0.694], ["Te", "8j", 0.2291, 0.3353, 0.6932]], "relaxed_in": "r²SCAN+rVV10", "starting_structure": "a calculated one from the Alexandria database"}, "values": {"mean_charges_e": {"Rb": 0.76, "Sc": 1.67, "Hf": 1.83, "Te": -1.24}, "mean_basin_volumes_Å3": {"Rb": 28.8, "Sc": 12.3, "Hf": 15.7, "Te": 44.9}}, "ground_state": {"method": "r²SCAN+rVV10", "program": "our DFT code", "energy_above_hull_meV_per_atom": 21, "magnetic_order": "none"}, "notes_on_the_results": {"notes": ["The remaining notes are on the crystal's structure and ground state.", "The ground state's Fermi level lies about 0.3 eV above a gap of about 1.0 eV, with 1 electron between them for every 12 atoms."]}, "run_times": {"this_property": ["Our DFT code, r²SCAN+rVV10 single point with Bader charges (12 atoms, 245 k-points): 33 s on 16 vCPUs (Intel Xeon)."]}}